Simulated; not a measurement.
{"formula": "BiNiV2O8", "space_group": "P-3m1", "property": "band gap", "method": {"name": "HSE06, without phonons or spin–orbit coupling, but for the values that name the coupling", "program": "dft", "known_error": "In our tests on 44 magnetic insulators of 3d metals, HSE06 missed the measured gap, mostly an edge of absorption, by 0.7 eV on average, and was usually too wide."}, "notes": ["The least direct gap is taken within one spin.", "HSE06 can hold up moments and open a false gap in a compound that is really a metal, as many with one d electron or a mixed valence are.", "That is with the moments along c, and is only an estimate, since a magnet's band edges may be other states in the two methods.", "The remaining notes are on the crystal's structure and ground state.", "r²SCAN+U can choose the wrong magnetic order, or give one to a crystal that really has none."], "values": {"band_gap_eV": 0.94, "gap_type": "between opposite spins", "valence_top_at": "H", "conduction_bottom_at": "Γ", "least_direct_gap_eV": 1.73, "least_direct_gap_at": "Γ", "band_gap_with_spin_orbit_eV": 0.95, "sizes_of_the_largest_moments_within_atomic_spheres_μB": {"Ni": 1.77, "O": 0.15}}, "structure": {"cell": {"a": 5.649, "c": 5.991}, "sites": [["Bi", "1a", 0, 0, 0], ["Ni", "1b", 0, 0, 0.5], ["V", "2d", "1/3", "2/3", 0.203], ["O", "2d", "1/3", "2/3", 0.9351], ["O", "6i", 0.1596, 0.8404, 0.2797]], "relaxed_in": "r²SCAN+U (U = 2.4 eV on Ni and 1 eV on V)", "starting_structure": "a calculated one from the Alexandria database"}, "ground_state": {"method": "r²SCAN+U", "program": "dft", "energy_above_hull_meV_per_atom": 142, "band_gap_eV": 0.23, "band_gap_with_spin_orbit_eV": 0.24, "magnetic_order": "ferromagnetic"}, "notes_on_the_results": {"notes": ["The valence top is in the majority spin, and the conduction bottom in the other.", "The gap with spin–orbit coupling is HSE06's, plus the 0.01 eV that the coupling adds to the gap in r²SCAN+U on this structure.", "The coupling changes the ground state's gap by at most a third, and on average narrows its direct gaps by under a third of the least one, so the bands are taken not to be inverted by it."]}, "run_times": {"this_property": ["HSE06 single point with band energies, 3 runs (12 atoms, 4×4×4 k-mesh, spin-polarised): from 35 s to 43 s (both of those: bands at 2 k-points) on 16 vCPUs (AMD EPYC), summing to 1.9 min.", "PBEsol+U single point, 2 runs (12 atoms, 18 k-points, spin-polarised): 6 to 7 s each on 4 vCPUs (AMD EPYC).", "PBEsol+U search for the lowest filling of the orbitals (12 atoms, 18 k-points, spin-polarised, light settings): 10 s on 4 vCPUs (AMD EPYC).", "Together these used 32 vCPU-minutes."]}}